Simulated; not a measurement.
{"formula": "C6H16CoN10O8", "space_group": "P-1", "property": "orbital make-up of the electronic states", "method": {"name": "r²SCAN+rVV10, with Löwdin's projections of the states", "program": "our DFT code", "known_error": "In our tests on 61 crystals, our DFT code and VASP agreed within 0.05 eV on a centre and 1 point on a share nine times in ten, but another choice of orbitals often changes a share by 10 to 60% of itself, and typically moves a centre by 0.1 eV, or by 0.3 for an early metal's d and 0.7 for a metal's p."}, "notes": ["Our DFT code projects the states on free atoms' orbitals, made orthogonal by Löwdin's method, and our own script averages over energy, so counts and shares are approximate.", "A shell's centre is the mean energy of the middle 80% of its filled states, over all its element's atoms, and its marks are the means around their 10% and 90% points. Its count includes its share of the bonds, so a formally empty shell has one too.", "What a shell has below the lowest energy that is counted, as in the 2s bands of N, O and F, is left out, so its count can be short.", "Energies are from the valence-band top, and states are counted down to −12 eV. A shell may have gaps between its marks, so its centre is a mean and needn't be a level. Weight in a distant band can pull a mark far out, and the centre too.", "The shares of the highest filled and the lowest empty state are means over any states that are degenerate with them. Those within 0.3 eV can differ, since a flatter band nearby can outweigh that state.", "The rest of the states lies in shells that aren't named, such as most elements' outer s, or in no orbital, as between the atoms. Most metals' empty p shells aren't projected on, so their neighbours' counts and shares take in part of that weight.", "The remaining notes are on the crystal's structure and ground state.", "Without a U, the gap in r²SCAN+rVV10 of a compound with moments on an open d shell can be several times too narrow.", "r²SCAN+rVV10 can choose the wrong magnetic order, or give one to a crystal that really has none."], "caution": "The crystal's structure or ground state is in some doubt; see the notes after the results.", "values": {"filled_shells": {"Co 3d": {"electrons_per_atom": 7.2, "centre_eV": -1.74, "lower_mark_eV": -5.1, "upper_mark_eV": 0.0}, "C 2p": {"electrons_per_atom": 2.0, "centre_eV": -7.06, "lower_mark_eV": -9.9, "upper_mark_eV": -3.7}, "O 2p": {"electrons_per_atom": 4.9, "centre_eV": -5.26, "lower_mark_eV": -9.3, "upper_mark_eV": -2.6}, "N 2p": {"electrons_per_atom": 3.0, "centre_eV": -5.46, "lower_mark_eV": -9.6, "upper_mark_eV": -2.0}, "H 1s": {"electrons_per_atom": 0.4, "centre_eV": -8.14, "lower_mark_eV": -9.9, "upper_mark_eV": -4.9}}, "shares_within_0.3_eV_of_the_valence_band_top_percent": {"Co 3d": 94, "O 2p": 4, "the rest": 1}, "shares_within_0.3_eV_of_the_conduction_band_bottom_percent": {"Co 3d": 91, "O 2p": 4, "C 2p": 3, "the rest": 1}, "shares_of_the_highest_filled_state_percent": {"Co 3d": 93, "O 2p": 6, "the rest": 1}, "shares_of_the_lowest_empty_state_percent": {"Co 3d": 90, "O 2p": 4, "C 2p": 3, "H 1s": 1, "the rest": 1}, "other_spins_edge_below_the_valence_band_top_eV": 0.67, "other_spins_edge_above_the_conduction_band_bottom_eV": 0.96, "top_and_bottom_have_opposite_spins": false}, "structure": {"cell": {"a": 5.994, "b": 6.334, "c": 9.281, "alpha": 80.98, "beta": 85.09, "gamma": 77.44}, "sites": [["Co", "1a", 0, 0, 0], ["C", "2i", 0.2729, 0.2817, 0.4542], ["C", "2i", 0.4255, 0.4176, 0.2064], ["C", "2i", 0.4316, 0.7917, 0.8429], ["O", "2i", 0.1171, 0.9002, 0.2094], ["O", "2i", 0.1968, 0.2465, 0.9508], ["O", "2i", 0.2688, 0.7657, 0.9328], ["O", "2i", 0.4829, 0.9732, 0.7924], ["N", "2i", 0.0276, 0.3922, 0.282], ["N", "2i", 0.0719, 0.2364, 0.5079], ["N", "2i", 0.0721, 0.6916, 0.6021], ["N", "2i", 0.2472, 0.3776, 0.3145], ["N", "2i", 0.4652, 0.2486, 0.5247], ["H", "2i", 0.0359, 0.8719, 0.305], ["H", "2i", 0.1169, 0.377, 0.8908], ["H", "2i", 0.2478, 0.9639, 0.2215], ["H", "2i", 0.3164, 0.1712, 0.8857], ["H", "2i", 0.3483, 0.5245, 0.1118], ["H", "2i", 0.3859, 0.73, 0.5321], ["H", "2i", 0.4759, 0.1388, 0.6177], ["H", "2i", 0.4619, 0.4975, 0.7488]], "relaxed_in": "r²SCAN+rVV10", "starting_structure": "a measured one from the Crystallography Open Database"}, "ground_state": {"method": "r²SCAN+rVV10", "program": "our DFT code", "energy_above_hull_meV_per_atom": 172, "magnetic_order": "ferromagnetic", "kind_of_order_is_decided_in_this_method": false}, "notes_on_the_results": {"notes": ["The remaining notes are on the crystal's structure and ground state.", "Its volume ends 6% smaller than in the measured structure from which it began. The calculation leaves out thermal and zero-point expansion.", "The magnetic order is undecided, since the lowest states are too close to rank with confidence."]}, "run_times": {"this_property": ["Our DFT code, r²SCAN+rVV10 single point with density of states (41 atoms, 60 k-points, 540-point k-mesh for the density of states, spin-polarised): 4.5 min on 16 vCPUs (Intel Xeon)."]}}